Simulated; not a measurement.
{"formula": "ZrPtZnIn", "space_group": "F-43m", "property": "optical response and colour of a metal", "method": {"name": "r²SCAN", "program": "dft", "known_error": "In our tests on 21 metals, its reflectance near 633 nm missed the measured one by 4 percentage points in the median, but by 19 to 28 in copper, TiN and AuAl₂, and in an earlier test by 38 in VN."}, "notes": ["The spectrum is that of independent particles, without local fields or spin–orbit coupling. The free electrons' damping isn't calculated, but taken as 0.1 eV. The transitions between bands are smeared by 0.1 eV, and their lifetimes, which would smooth peaks and dips, are left out.", "A reflectance is a flat surface's at normal incidence, and the colour is that of its mirror reflection in daylight. They and ε are means over polarisations. The film is free-standing and has that mean ε, and the sunlight is AM1.5G. The sphere is far smaller than the wavelength, and a value for a range is a mean over photon energy. The dip is the lowest clear local minimum from 390 to 750 nm, and its place is only rough.", "The lowest plasmon is taken as the first energy at which ε₁ rises through zero with an ε₂ under 2, or under 5 if that zero is sharp. The strongest peak of energy loss can lie far higher. Over 8 eV ε₁ often grazes zero, so the plasmon can be many eV wide, and another zero could have counted. Its energy hasn't been tested against measurement."], "structure": {"cell": {"a": 6.59}, "sites": [["Zr", "4a", 0, 0, 0], ["Pt", "4c", 0.25, 0.25, 0.25], ["Zn", "4d", 0.75, 0.75, 0.75], ["In", "4b", 0.5, 0.5, 0.5]], "relaxed_in": "r²SCAN", "starting_structure": "a calculated one from the Alexandria database"}, "values": {"unscreened_plasma_energy_of_free_electrons_eV": 4.97, "lowest_plasmon_eV": 13.66, "interband_onset_eV": 0.34, "reflectance_percent": {"450 nm": 48, "550 nm": 47, "633 nm": 45, "650 nm": 48}, "permittivity_at_633_nm": {"ε1": 3.9, "ε2": 15}, "dip_in_reflectance": {"wavelength_nm": 610, "reflectance_percent": 45}, "interband_ε2": {"0.5 eV": 2.8, "0.75 eV": 4.6, "1 eV": 4.3, "1.25 eV": 10, "1.5 eV": 36, "2 eV": 15, "3 eV": 17, "5 eV": 16}, "colour_CIELAB": {"L*": 74, "a*": -1, "b*": -1, "C*": 2}, "sunlight_absorbed_by_an_opaque_piece_percent": 48, "daylight_through_a_10_nm_film_percent": 25, "absorption_of_a_small_sphere_in_water_um2_per_um3": {"400 to 700 nm": 12, "700 to 1350 nm": 4.3}, "mean_interband_ε2_from_800_to_2500_nm": 11}, "ground_state": {"method": "r²SCAN", "program": "dft", "energy_above_hull_meV_per_atom": 95, "magnetic_order": "none"}, "notes_on_the_results": {"notes": ["The mean ε₁ first rises through zero at 0.94 eV, but with an ε₂ of 7.2 that is too damped to count as a plasmon. The lowest zero that is sharp, or has little loss, is the plasmon at 13.66 eV.", "Up to 8 eV, the mean ε₂ of the transitions between bands has local peaks of 38 at 1.6 eV and 16 at 5.0 eV. It first reaches 1 at 0.34 eV. A clear window, in which it stays under 1 just above the plasmon, is looked for only where the plasmon lies under 5 eV.", "Between 0.5 and 5 eV, a small sphere of it in water absorbs with its most prominent peak at 0.91 eV, where its cross-section for each volume is 13 μm² per μm³ and ε is −2.3 + 7.5i. By 5 eV that cross-section has risen further, to 33. The sphere's plasmon needs ε₁ near −3.5 and a small ε₂."]}, "run_times": {"this_property": ["r²SCAN single point with independent-particle optics (4 atoms, 1,024 k-points, 60 bands, k·p interpolation between the k-points): 26 s on 4 vCPUs (AMD EPYC)."]}}